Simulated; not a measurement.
{"title": "Selective deposition: a molecule's loss from a full layer of benzotriazole on amorphous Al₂O₃ with 7.2 OH per nm², by H₂ [hydrogen]", "notation": "A star marks what is bound to the surface. Where an atom or a bond is called the face's, it may be the layer's.", "scope": "Only a few sorts of loss were searched, and “the by-product” is whatever leaves the layer. What leaves may be another tautomer than the inhibitor's.", "series": [{"series": "Selective deposition: a molecule's loss from a layer of benzotriazole on each surface, by H₂ [hydrogen]", "what_changes": "the surface"}, {"series": "Selective deposition: a molecule's loss from a layer of each inhibitor on amorphous Al₂O₃ with 7.2 OH per nm², by H₂ [hydrogen]", "what_changes": "the inhibitor"}, {"series": "Selective deposition: a molecule's loss from a layer of benzotriazole on amorphous Al₂O₃ with 7.2 OH per nm², by each co-reactant", "what_changes": "the co-reactant"}], "method": {"slab": "The slab was cut from a glass that the learned potential PET-MAD-S 1.6 quenched from the melt, and that r²SCAN+rVV10 relaxed to zero stress. Its lower part is held, and carries three split water molecules. That potential placed the water, and annealed the slab, and r²SCAN+rVV10 then chose among several forms. It carries a layer of C₆H₄N₃ from benzotriazole, held by N–Al bonds, in place of some of the face's OH (benzotriazole + OH* → C₆H₄N₃* + H₂O), with 4 in the cell, or 3.6 per nm². Learned potentials proposed that packing, and it's full by our own criterion. For each sort of loss up to three molecules were tried, from the half that the potential finds better held (or the nearest pairs, for a disulfide), and the easiest is given. A weaker one may go sooner, and the last ones later. For this record DFT relaxed all but the 52 held atoms of the slab's 155 (Al₃₆C₂₄H₂₆N₁₂O₅₇), in a periodic cell of 10.36 by 10.70 Å at 90° (1.11 nm²) that is 32.5 Å high.", "dft": "Plane-wave PAW DFT, with a cutoff of 540 eV (around which the plane waves fade out), the Γ point alone, Gaussian smearing of 0.01 eV and a dipole correction. Each gas is one molecule in a box, at the same cutoff. Structures were converged on r²SCAN+rVV10's own forces, to 0.03 eV/Å unless a doubt says otherwise, by our optimiser, in which a learned potential only chooses the next point. Each energy is then a single point with a search for lower electronic states, magnetic ones included. The values in HSE06-D3(BJ), optB88-vdW, rev-vdW-DF2 and ωB97M-V are such single points on r²SCAN+rVV10's structures, and not those methods' own minima or saddles.", "search_for_poses": "The bound state is the lowest unreacted one that the searches for reactions met, so only places near the reacting sites were tried.", "search_for_reactions": "The sorts of reaction were chosen by rule, from the molecule's groups and the face's sites. Each was searched with the potential PET-MAD (PET-MAD-S 1.6, learned from r²SCAN without spin), with D3(BJ) added, from many docked starts at a few sites of each kind, by climbing from half-made bonds and by driving them. DFT followed the likeliest paths of the likeliest sorts, going by their tops and by how firmly their products are held. A product is its own path's, and a lower one may lie at another site. A saddle has a negative curvature in DFT, and was followed down on both sides. No barrier was searched for between the gas, the bound state and a path's own start. A lower path, or another reaction altogether, may exist.", "warnings": "The optimiser's points go through the program's interface for dynamics, which can warn of a trajectory's energy whenever the search jumps to an unrelated structure. A real change of electronic state at a given structure shows against its single point, and is then listed as a doubt.", "states": "All of these are r²SCAN+rVV10's, unless a key names another method. An atom's number is its place in the cell, and a bonded neighbour is any atom within about 1.3 times the sum of the covalent radii, which at a saddle can be a mere contact. Energies count from the surface before the step, with any arriving gas far away. An imaginary wavenumber is from DFT's curvature along a direction that the optimiser's model gave, so its size is a lower limit. A slab's gap and edges are those of the whole thin slab at its k-points, surface states and underside included, so they aren't the material's own. Where a molecule has no bound empty level, its LUMO is a state of its box. The dipole is the whole cell's, and is positive where its positive end is on top. Lists of vibrations hold the other atoms still, and so can give a smaller imaginary one. Positions are those of the molecule and the atoms that hold it, with the vacuum along +z."}, "known_errors": ["This method's transition states missed our check against measurements: r²SCAN+rVV10 put 18 of 19, mostly of small molecules on silicon and metals, lower against the gas than experiments do, and was off by 0.38 eV on average (76% of their mean size, or 3.7 decades in a rate at 250 °C), and rev-vdW-DF2 by 0.30 eV (59%). A second check judged r²SCAN+rVV10's mean errors by pass marks that we fixed beforehand. Its measurements are mostly of small molecules, and its desorptions mostly of weakly bound ones, near 200 K. The 55 free-energy barriers to desorption from metals were 22% off, mostly too high, which passes, but is no better than guessing one value for all (rev-vdW-DF2 was 30% off, mostly too low, and misses). Without Au and Ag r²SCAN+rVV10's error is 32%, which would miss. The 31 on bare oxides and graphite were 18% off, which passes (rev-vdW-DF2 was 29% off, and misses). The 20 prefactors of desorption were 1.5 decades off, mostly too high, which only just passes, but is no better than guessing one value for all. The 16 free-energy barriers to a first reaction on metals were 26% off, mostly too low, which misses (rev-vdW-DF2 was 26% off, mostly too low, and misses). The 14 free-energy barriers to a layer's decomposition on metals were 51% off, mostly too high, which misses, and is no better than guessing one value for all (rev-vdW-DF2 was 50% off, and misses). The worst was four times too high, in a perfect layer that left its fragments no free site, and 3 more layers gave no value. The 10 chances that a precursor reacts at a collision were 4.2 decades off, too high in 8, which misses, and is no better than guessing one value for all (rev-vdW-DF2 was 4.0 decades off, too high in 8, and misses). About half of those references are our estimates from the dose that saturates a face, whereas the calculation is for its best site. The 12 chances that H₂ or CH₄ reacts at a collision with a metal were 1.6 decades off, too high in 12, which passes (rev-vdW-DF2 was 1.0 decades off, too high in 10, and passes). The 43 full layers' densities were 27% off, which misses. On metals the outcome was right for 42 of 43 molecules that react on heating, and 18 of 27 that leave whole, which misses. Another 5 of its slowest cases hadn't ended. No rate was checked for a precursor of Mo, Ru or Hf, on a native oxide, or for any precursor on a layer.", "Outside the rates, energies are electronic ones, extrapolated to no smearing, with no zero-point, thermal or entropy terms and no spin–orbit coupling. They hold for this slab and coverage, and the slab's size wasn't varied for this case.", "The layer is one small, perfect patch, and its neighbours' rearranging adds noise to every energy. A molecule beside a gap, a step or an earlier loss may go much sooner. One that has made further bonds to the face or to its neighbours, which this layer leaves out, may go much later.", "These are calculated steps on ideal slabs, and no forecast of whether or where a film grows, even where the methods agree. A rule that we built on such steps called 22 of 50 published cases of selective deposition rightly (44%), where always saying “no selectivity” gets 25.", "The Al₂O₃ slab isn't in its lowest form. The values here count from the slab as it was prepared, unless they say otherwise."], "doubts": ["This is one patch of 1.1 nm² of one glass, whose sites differ from each other and from other patches'.", "Some of these results are doubtful; see the notes after them."], "binding": {"value": {"quantity": "adsorption energy, which is negative where it binds. With its sign turned it's the barrier to desorption, if none lies in the way of adsorption", "eV": {"r²SCAN+rVV10": -0.18, "HSE06-D3(BJ)": -0.18, "optB88-vdW": -0.19, "rev-vdW-DF2": -0.17, "ωB97M-V": -0.2}, "agreement": "The slab's 5 methods with dispersion agree on the sign, and span 0.03 eV, or 17% of r²SCAN+rVV10's value."}, "held_by": "no bond or hydrogen bond, going by distances", "shortest_distances_Å": {"its H to the face's O": 2.58}, "states": {"the surface alone": {"bonded_neighbours_Å": {"O71": "H100 0.96, Al89 1.86, Al88 1.87", "H129": "C125 1.08"}, "bader_charges_e": {"O71": -1.48, "H129": 0.06}, "gap_eV": {"r²SCAN+rVV10": 3.19, "HSE06-D3(BJ)": 3.95}, "band_edges_from_the_vacuum_eV": {"r²SCAN+rVV10": {"highest_filled": -5.61, "lowest_empty": -2.42}, "HSE06-D3(BJ)": {"highest_filled": -5.99, "lowest_empty": -2.04}}, "dipole_e_Å": -0.13}, "the free molecule": {"bonded_neighbours_Å": {"H156": "H157 0.74"}, "bader_charges_e": {"H156": 0.0}, "homo_lumo_gap_eV": {"r²SCAN+rVV10": 10.91, "HSE06-D3(BJ)": 11.49}}, "the bound molecule": {"bonded_neighbours_Å": {"O71": "H100 0.96, Al88 1.85, Al89 1.87", "H129": "C125 1.08", "H156": "H157 0.75"}, "bader_charges_e": {"O71": -1.49, "H129": 0.05, "H156": 0.01, "sum over the atoms from the gas": 0.0}, "gap_eV": {"r²SCAN+rVV10": 3.06, "HSE06-D3(BJ)": 3.83}, "dipole_e_Å": 0.09}}, "vibrations": {"method": "r²SCAN+rVV10, harmonic, with imaginary wavenumbers written as negative", "moving_atoms": "H3NO", "zero_point_energy_less_the_reactants_eV": 0.13, "wavenumbers_per_cm": [4359, 2485, 1473, 1157, 1039, 893, 769, 502, 453, 339, 303, 293, 237, 208, 136]}, "positions_Å": "O71 8.90 6.75 15.90; Al88 10.07 7.06 14.50; Al89 7.67 5.63 15.03; H100 8.56 7.53 16.35; C125 7.09 4.08 18.24; H129 7.87 4.78 17.99; H156 10.15 5.41 17.71; H157 10.43 5.31 18.40"}, "reactions": [{"sort": "the group's replacement by the co-reactant", "equation": "C₆H₄N₃* + H₂ → benzotriazole + H*", "reacting_bonds": {"where_the_path's_search_began": "at an Al atom bonded to one N and four O, for the second molecule that was tried", "bonds_to_form": ["H157–N109", "H156–Al73"], "bonds_to_break": ["H156–H157"], "bonds_free_to_break_or_stay": ["N110–Al73"]}, "outcome": "One saddle was found on the path.", "doubts": ["Some of these results are doubtful; see the notes after them."], "values": [{"quantity": "barrier, from the bound molecule to the highest saddle", "eV": {"r²SCAN+rVV10": 1.59, "HSE06-D3(BJ)": 1.58, "optB88-vdW": 1.81, "rev-vdW-DF2": 1.7, "ωB97M-V": 1.66}, "agreement": "The slab's 5 methods with dispersion span 0.23 eV, or 14% of r²SCAN+rVV10's value."}, {"quantity": "energy of the highest saddle, from the reactants apart", "eV": {"r²SCAN+rVV10": 1.41, "HSE06-D3(BJ)": 1.4, "optB88-vdW": 1.62, "rev-vdW-DF2": 1.54, "ωB97M-V": 1.46}, "agreement": "The slab's 5 methods with dispersion agree on the sign, and span 0.22 eV, or 16% of r²SCAN+rVV10's value."}, {"quantity": "reaction energy with all the products on the surface, from the reactants apart", "eV": {"r²SCAN+rVV10": 0.4, "HSE06-D3(BJ)": 0.33, "optB88-vdW": 0.58, "rev-vdW-DF2": 0.54, "ωB97M-V": 0.26}, "agreement": "The slab's 5 methods with dispersion agree on the sign, and span 0.32 eV, or 80% of r²SCAN+rVV10's value."}, {"quantity": "reaction energy with the by-product in the gas, from the reactants apart", "eV": {"r²SCAN+rVV10": 1.85, "HSE06-D3(BJ)": 1.78, "optB88-vdW": 2.15, "rev-vdW-DF2": 1.82, "ωB97M-V": 1.89}, "agreement": "The slab's 5 methods with dispersion agree on the sign, and span 0.37 eV, or 20% of r²SCAN+rVV10's value."}, {"quantity": "desorption energy of the by-product, which includes the surface's relaxation afterwards, with no barrier searched for", "eV": {"r²SCAN+rVV10": 1.45, "HSE06-D3(BJ)": 1.45, "optB88-vdW": 1.58, "rev-vdW-DF2": 1.28, "ωB97M-V": 1.63}, "agreement": "The slab's 5 methods with dispersion agree on the sign, and span 0.35 eV, or 24% of r²SCAN+rVV10's value."}], "states": [{"state": "the path's start", "is": "a minimum", "energy_eV": 0.13, "lengths_Å": {"H157–N109": 2.88, "H156–Al73": 4.14, "H156–H157": 0.74, "N110–Al73": 1.96}, "other_bonds_since_the_reactants": "Al63–N148 formed"}, {"state": "the saddle", "is": "a saddle", "energy_eV": 1.41, "lengths_Å": {"H157–N109": 1.26, "H156–Al73": 1.79, "H156–H157": 1.03, "N110–Al73": 2.02}, "angles_deg": {"H156–H157–N109": 149, "H157–H156–Al73": 102, "N110–Al73–H156": 80}, "imaginary_wavenumber_per_cm": 884, "bonded_neighbours_Å": {"Al73": "H156 1.79, O57 1.87, O82 1.88, O76 1.95, O85 1.96, N110 2.02", "N109": "H157 1.26, N108 1.31, N110 1.33", "N110": "N109 1.33, C111 1.35, Al73 2.02", "H156": "Al73 1.79", "H157": "N109 1.26"}, "bader_charges_e": {"Al73": 2.58, "N109": -0.22, "N110": -0.9, "H156": -0.58, "H157": 0.42}, "gap_eV": {"r²SCAN+rVV10": 3.38, "HSE06-D3(BJ)": 4.14}, "dipole_e_Å": 0.3}, {"state": "the path's end", "is": "a minimum", "energy_eV": 0.4, "lengths_Å": {"H157–N109": 1.02, "H156–Al73": 1.72, "H156–H157": 3.28, "N110–Al73": 2.1}, "bonded_neighbours_Å": {"Al73": "H156 1.72, O57 1.87, O76 1.92, O82 1.93, O85 1.96, N110 2.10", "N109": "H157 1.02, N108 1.30, N110 1.33", "N110": "N109 1.33, C111 1.36, Al73 2.10", "H156": "Al73 1.72, Al65 1.93", "H157": "N109 1.02"}, "bader_charges_e": {"Al73": 2.58, "N109": -0.28, "N110": -0.81, "H156": -0.79, "H157": 0.51}, "gap_eV": {"r²SCAN+rVV10": 3.15, "HSE06-D3(BJ)": 3.89}, "dipole_e_Å": 0.4, "other_bonds_since_the_reactants": "Al65–H156 and O70–Al84 formed, and O70–Al88 parted"}, {"state": "the surface after the step", "is": "a minimum", "lengths_Å": {"H156–Al73": 1.72}, "bonded_neighbours_Å": {"Al73": "H156 1.72, O57 1.80, O85 1.85, O76 1.88, O82 1.93", "H156": "Al73 1.72, Al65 1.91"}, "bader_charges_e": {"Al73": 2.57, "H156": -0.79}, "gap_eV": {"r²SCAN+rVV10": 3.61, "HSE06-D3(BJ)": 4.38}, "band_edges_from_the_vacuum_eV": {"r²SCAN+rVV10": {"highest_filled": -5.73, "lowest_empty": -2.12}, "HSE06-D3(BJ)": {"highest_filled": -6.13, "lowest_empty": -1.75}}, "dipole_e_Å": 0.21, "other_bonds_since_the_reactants": "Al63–N148, Al65–H156 and O70–Al84 formed, and O70–Al88 parted"}, {"state": "the leaving gas", "is": "a molecule of C₆H₅N₃", "lengths_Å": {"H157–N109": 1.01}, "bonded_neighbours_Å": {"N109": "H157 1.01, N108 1.32, N110 1.32", "N110": "N109 1.32, C111 1.35", "H157": "N109 1.01"}, "bader_charges_e": {"N109": -0.28, "N110": -0.62, "H157": 0.46}, "homo_lumo_gap_eV": {"r²SCAN+rVV10": 3.74, "HSE06-D3(BJ)": 4.47}}], "vibrations_at_its_top": {"method": "r²SCAN+rVV10, harmonic, with imaginary wavenumbers written as negative", "moving_atoms": "C6H6AlN3", "zero_point_energy_less_the_reactants_eV": 0.16, "wavenumbers_per_cm": [3192, 3184, 3170, 3157, 1833, 1644, 1596, 1542, 1521, 1470, 1425, 1397, 1359, 1324, 1312, 1268, 1208, 1178, 1164, 1145, 1057, 1014, 995, 993, 962, 930, 870, 801, 788, 761, 699, 651, 593, 570, 496, 462, 451, 429, 391, 308, 255, 185, 156, 102, 99, 72, 35, -845]}, "positions_Å": {"the saddle": "O57 2.75 8.49 13.04; Al73 2.93 8.25 14.89; O76 3.49 6.39 14.88; O82 1.09 8.01 15.21; O85 3.38 10.16 14.98; C104 1.44 6.26 19.56; C105 2.46 6.43 20.53; C106 3.64 7.07 20.25; C107 3.79 7.57 18.95; N108 4.86 8.15 18.35; N109 4.45 8.45 17.14; N110 3.20 8.09 16.88; C111 2.74 7.48 18.00; C112 1.56 6.78 18.29; H113 0.55 5.71 19.82; H114 2.30 6.01 21.52; H115 4.43 7.17 20.98; H116 0.77 6.66 17.55; H156 4.72 8.33 14.95; H157 4.89 8.48 15.96", "the surface after the step": "O57 2.75 8.55 12.89; Al65 5.23 6.29 14.35; Al73 3.16 8.23 14.61; O76 3.54 6.43 15.01; O82 1.36 8.02 15.27; O85 3.58 9.94 15.18; H156 4.82 8.14 14.16"}, "notes_on_the_results": {"doubts": ["By the adsorbed complex, O70–Al84 formed, and O69–H102 parted too. The energies include that.", "By the path's start, Al63–N148 formed too. The energies include that."]}}], "rates": {"about": "Rates are by transition-state theory, from each named method's energies on r²SCAN+rVV10's structures, with a value for each temperature. The spread is the range of the methods' logarithms. rev-vdW-DF2 and optB88-vdW are close kin, so their agreement shows little. Gases are ideal, with their translation, rigid rotation, symmetry number and spin. Calculated vibrations are r²SCAN+rVV10's harmonic ones, of the whole molecule and of the surface's light atoms that it engages. A small imaginary one counts as real, and any under 50 cm⁻¹ is raised to that. Every site is taken to cover 0.2 nm², to match the calculated one, to ignore its neighbours and to trap each molecule that strikes it while it's empty. Desorption follows from that by detailed balance. “At once” marks a constant over kT/h, about 10¹³ s⁻¹, where this theory fails and no spread is given. A reaction's rate is how fast an unreacted site is converted for good, if that were its only reaction. A layer's group that leaves as a molecule counts as lost only once it's in the gas. The rate includes the wait for a molecule, so it can't exceed the collisions, and methods that all reach that limit may still differ on the barrier. Tunnelling, other conformers and a weakly bound molecule's free gliding are left out, so the spread isn't the whole error. These are single steps on an ideal face, and not rates of growth.", "celsius": [150, 250, 350, 450], "gas_pressure_Pa": 10, "log10_collisions_with_a_site_per_second": [5.3, 5.2, 5.2, 5.1], "the_whole_molecule": {"vibrations": "calculated", "entropy_of_adsorption_J_per_mol_K_at_250_C_and_1_bar": -86, "desorption": {"log10_rate_constant_per_second": {"r²SCAN+rVV10": ["at once", "at once", "at once", "at once"], "rev-vdW-DF2": ["at once", "at once", "at once", "at once"], "optB88-vdW": ["at once", "at once", "at once", "at once"], "HSE06-D3(BJ)": ["at once", "at once", "at once", "at once"], "ωB97M-V": [12.9, 13.0, 13.1, 13.1]}}, "log10_share_of_sites_taken_if_it_did_not_react": {"r²SCAN+rVV10": [-7.8, -8.0, -8.1, -8.1], "rev-vdW-DF2": [-8.0, -8.1, -8.2, -8.2], "optB88-vdW": [-7.8, -7.9, -8.0, -8.0], "HSE06-D3(BJ)": [-7.9, -8.0, -8.1, -8.1], "ωB97M-V": [-7.6, -7.8, -7.9, -8.0], "spread": [0.4, 0.3, 0.3, 0.2]}}, "reactions": [{"equation": "C₆H₄N₃* + H₂ → benzotriazole + H*", "vibrations": "calculated", "over_its_transition_state_from_the_bound_molecule": {"log10_prefactor_per_second_at_250_C": 10.8, "arrhenius_activation_energy_eV_at_250_C": {"r²SCAN+rVV10": 1.54, "rev-vdW-DF2": 1.65, "optB88-vdW": 1.75, "HSE06-D3(BJ)": 1.53, "ωB97M-V": 1.61}, "log10_rate_constant_per_second": {"r²SCAN+rVV10": [-7.6, -4.0, -1.7, 0.0], "rev-vdW-DF2": [-8.9, -5.1, -2.6, -0.7], "optB88-vdW": [-10.1, -6.1, -3.4, -1.5], "HSE06-D3(BJ)": [-7.4, -3.9, -1.6, 0.1], "ωB97M-V": [-8.4, -4.7, -2.2, -0.5], "spread": [2.7, 2.2, 1.8, 1.6]}}, "log10_reverse_rate_constant_per_second": {"r²SCAN+rVV10": [2.6, 4.7, 6.1, 7.1], "rev-vdW-DF2": [2.8, 4.8, 6.2, 7.2], "optB88-vdW": [2.3, 4.4, 5.9, 6.9], "HSE06-D3(BJ)": [1.9, 4.1, 5.6, 6.7], "ωB97M-V": [0.4, 2.9, 4.6, 5.8], "spread": [2.4, 1.9, 1.6, 1.4]}, "desorption_of_its_by_product": {"log10_prefactor_per_second_at_250_C": 18.1, "arrhenius_activation_energy_eV_at_250_C": {"r²SCAN+rVV10": 1.34, "rev-vdW-DF2": 1.17, "optB88-vdW": 1.47, "HSE06-D3(BJ)": 1.34, "ωB97M-V": 1.52}, "log10_rate_constant_per_second": {"r²SCAN+rVV10": [2.1, 5.2, 7.2, 8.7], "rev-vdW-DF2": [4.1, 6.8, 8.6, 9.9], "optB88-vdW": [0.6, 4.0, 6.2, 7.8], "HSE06-D3(BJ)": [2.1, 5.2, 7.2, 8.7], "ωB97M-V": [-0.1, 3.4, 5.8, 7.4], "spread": [4.2, 3.4, 2.8, 2.5]}}, "log10_chance_that_a_colliding_molecule_reacts_before_it_leaves": {"r²SCAN+rVV10": [-21.3, -17.3, -14.9, -13.2], "rev-vdW-DF2": [-22.2, -18.4, -15.9, -14.1], "optB88-vdW": [-24.9, -19.8, -16.7, -14.7], "HSE06-D3(BJ)": [-20.8, -17.2, -14.8, -13.2], "ωB97M-V": [-21.9, -17.8, -15.3, -13.6], "spread": [4.1, 2.6, 1.9, 1.5]}, "log10_rate_per_site_per_second": {"r²SCAN+rVV10": [-16.0, -12.1, -9.7, -8.1], "rev-vdW-DF2": [-16.9, -13.2, -10.7, -8.9], "optB88-vdW": [-19.6, -14.6, -11.6, -9.6], "HSE06-D3(BJ)": [-15.5, -12.0, -9.7, -8.0], "ωB97M-V": [-16.6, -12.6, -10.2, -8.4], "spread": [4.1, 2.6, 1.9, 1.6]}}]}, "notes_on_the_results": {"doubts": ["The layer is crowded, in that its weakest molecule gains 0.5 eV less than a lone one in r²SCAN+rVV10. Any one molecule's loss can relieve that, so a fast loss may only thin the layer.", "One of the face's protons moved to, or well towards, another atom under the bound molecule. The binding includes that, and no barrier to it was searched for."]}, "run_times": ["r²SCAN+rVV10 relaxation, with the learned potential PET-MAD choosing the steps, 5 runs (143 to 157 atoms): 55 to 129 s each on 16 vCPUs (AMD EPYC, Intel Xeon).", "r²SCAN+rVV10 single point, with a search for lower electronic states, 8 runs (143 to 157 atoms): 67 to 285 s each on 16 vCPUs (AMD EPYC, Intel Xeon).", "r²SCAN+rVV10 relaxation of a molecule in the DFT code, with the learned potential PET-MAD choosing the steps, 2 runs (2 to 14 atoms): 13 to 30 s each on 8 vCPUs (AMD EPYC).", "r²SCAN+rVV10 single point of a molecule in the DFT code, with a search for lower electronic states, 2 runs (2 to 14 atoms): 18 to 42 s each on 8 vCPUs (AMD EPYC).", "search for the step's paths with the learned potential PET-MAD and D3(BJ) (157 atoms): 2,618 s on 32 vCPUs (Intel Xeon).", "r²SCAN+rVV10 search for saddles and their ends in the DFT code, with the learned potential PET-MAD choosing the steps (157 atoms): 911 s on 16 vCPUs (Intel Xeon).", "anneals by molecular dynamics, and relaxations with a learned potential, and not DFT (143 atoms): 79 s on one shared H100.", "rev-vdW-DF2 single point of a molecule in the DFT code, with a search for lower electronic states, 2 runs (2 to 14 atoms): 10 to 22 s each on 8 vCPUs (AMD EPYC).", "optB88-vdW single point of a molecule in the DFT code, with a search for lower electronic states, 2 runs (2 to 14 atoms): 10 to 21 s each on 8 vCPUs (AMD EPYC).", "HSE06-D3(BJ) single point of a molecule in the DFT code, with a search for lower electronic states, 2 runs (2 to 14 atoms): 9 to 28 s each on 8 vCPUs (AMD EPYC).", "ωB97M-V single point of a molecule in the DFT code, with a search for lower electronic states, 2 runs (2 to 14 atoms): 25 to 81 s each on 8 vCPUs (AMD EPYC).", "rev-vdW-DF2 single point, with a search for lower electronic states (155 atoms): 127 s on 16 vCPUs (Intel Xeon).", "optB88-vdW single point, with a search for lower electronic states (155 atoms): 42 s on 16 vCPUs (AMD EPYC).", "HSE06-D3(BJ) single point, with a search for lower electronic states (155 atoms): 15 s on one H100.", "ωB97M-V single point, with a search for lower electronic states (155 atoms): 31 s on one H100.", "rev-vdW-DF2 single points on 4 structures in the DFT code, with a search for lower electronic states (157 atoms): 194 s on 16 vCPUs (AMD EPYC).", "optB88-vdW single points on 4 structures in the DFT code, with a search for lower electronic states (157 atoms): 156 s on 16 vCPUs (AMD EPYC).", "HSE06-D3(BJ) single points on 4 structures in the DFT code, with a search for lower electronic states (157 atoms): 57 s on one H100.", "ωB97M-V single points on 4 structures in the DFT code, with a search for lower electronic states (157 atoms): 119 s on one H100.", "r²SCAN+rVV10 force constants by finite differences in the DFT code, 9 runs (143 to 157 atoms): 124 to 2,752 s each on 16 vCPUs (AMD EPYC, Intel Xeon).", "r²SCAN+rVV10 force constants by finite differences in the DFT code, 2 runs (2 to 14 atoms): 25 to 382 s each on 8 vCPUs (AMD EPYC)."]}